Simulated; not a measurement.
{"formula": "Cs4LaCe3S8", "space_group": "R-3m", "property": "magnetic ground state among collinear orders", "method": {"name": "r²SCAN+rVV10", "program": "dft", "known_error": "On compounds of Ce, Yb and the actinides in our tests, it told rightly whether a magnet has a net moment or is an antiferromagnet in 29 of 41, and gave moments to 30 of 43 that have no magnetic order. Its competing phases and elements may have used any of our builds. Put on one zero, their energies agreed within 0.13 meV per atom in nine of ten, but about one magnetic run in fifty ended in another state."}, "notes": ["The moments are spins alone, and a site's is that within a sphere whose radius is about 0.4 of its atom's shortest bond.", "r²SCAN leaves the 4f electron of trivalent Ce at the Fermi level, which can make an insulator a metal. A partly filled 4f shell has several states in r²SCAN, and a calculation can end in one that is up to 0.1 eV per atom above the lowest.", "Beside the open 4f shell of trivalent Ce, Eu or Yb, the gap in r²SCAN+rVV10 usually opens at the 4f levels, and was 4 to 8 times too narrow in our tests on five oxides.", "The moment on Ce is the spin alone, without the orbital moment, which opposes the spin and is usually larger."], "caution": "Some of these results are doubtful; see the notes after them.", "structure": {"cell": {"a": 8.542, "c": 24.077}, "sites": [["Cs", "3a", 0, 0, 0], ["Cs", "9e", 0.5, 0, 0], ["La", "3b", 0, 0, 0.5], ["Ce", "9d", 0.5, 0, 0.5], ["S", "6c", 0, 0, 0.2291], ["S", "18h", 0.1654, 0.8346, 0.1039]], "relaxed_in": "r²SCAN+rVV10", "starting_structure": "a calculated one from the Alexandria database"}, "values": {"magnetic_order": "ferromagnetic", "kind_of_order_is_decided_in_this_method": false, "net_moment_μB_per_formula_unit": 3.0, "magnetisation_T": 0.069, "site_moments_μB": {"Ce": 0.99}, "list_of_orders": [{"order": "spins opposed in 2/3 of the Ce–Ce pairs at 4.27 Å and 1/3 at 8.40 Å", "energy_meV_per_magnetic_atom": -0.1}, {"order": "spins opposed in none of the Ce–Ce pairs at 4.27 Å and all at 8.40 Å", "energy_meV_per_magnetic_atom": 0.0}, {"order": "parallel spins", "energy_meV_per_magnetic_atom": 0}, {"order": "no moments", "energy_meV_per_magnetic_atom": 629}]}, "ground_state": {"method": "r²SCAN+rVV10", "program": "dft", "energy_above_hull_meV_per_atom": 3}, "notes_on_the_results": {"notes": ["By their coarse meshes of k-points, the list's energies can be several meV off.", "The lowest orders that were compared lie within 1 meV per magnetic atom of each other, so in this method the crystal would order only below about 10 K, if at all, unless other pairs of spins couple more strongly.", "The magnetic order is undecided, since the lowest states are too close to rank with confidence. One of them has opposed spins and no net moment, and the values are for another.", "This is the lowest state found from five collinear starts. The list's distances and energies, per Ce, are from rougher runs with fewer k-points, on the structure relaxed from parallel spins. With the full k-points, and relaxed only where that promised a gain, the best other state lies within 0.1 meV per Ce of it. In the list, the state at +629 is a metal."]}}